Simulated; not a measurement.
{"formula": "MoSeS", "space_group": "P-3m1", "property": "quasiparticle band gap", "method": {"name": "G₀W₀ from r²SCAN, without phonons or spin–orbit coupling, but for the values that name the coupling", "program": "dft", "known_error": "In our tests on nine chalcogenides, nitrides and silicides of early transition metals, G₀W₀ from r²SCAN missed the measured gap by 0.15 eV on average, and was usually too wide."}, "notes": ["For the gap with spin–orbit coupling, each band edge is moved as the coupling moves it in r²SCAN.", "The DFT code gives the quasiparticle levels, and our own scripts extrapolate them in plane waves and k-points and interpolate them onto a denser mesh of k-points.", "Coordinates of k are in the reciprocal axes of the conventional cell."], "structure": {"cell": {"a": 3.238, "c": 12.775}, "sites": [["Mo", "2d", "1/3", "2/3", 0.2401], ["Se", "2d", "1/3", "2/3", 0.6276], ["S", "2d", "1/3", "2/3", 0.8791]], "relaxed_in": "r²SCAN+rVV10", "starting_structure": "a calculated one from the Open Quantum Materials Database"}, "values": {"band_gap_eV": 1.18, "gap_type": "indirect", "valence_top_at": "Γ", "conduction_bottom_at": "near k = (0.18, 0.18, 0)", "least_direct_gap_eV": 1.87, "least_direct_gap_at": "K", "numerical_error_eV": 0.06, "quasiparticle_weight_at_valence_top": 0.74, "quasiparticle_weight_at_conduction_bottom": 0.76, "gap_between_the_same_states_in_r²SCAN_eV": 0.85, "gap_between_the_same_states_with_bare_exchange_eV": 5.5, "band_gap_with_spin_orbit_eV": 1.18, "least_direct_gap_with_spin_orbit_eV": 1.82}, "measured": ["Measured on MoSSe (P3m1): band gap 1.96 eV (film, 1 layer, 13 K, scanning tunnelling spectroscopy).", "Measured on MoSeS (P3m1): optical gap 1.78 eV (film, 1 layer, 0 K, photoluminescence of the neutral exciton)."], "ground_state": {"method": "r²SCAN+rVV10", "program": "dft", "energy_above_hull_meV_per_atom": 10, "band_gap_eV": 0.83, "magnetic_order": "none"}, "notes_on_the_results": {"notes": ["G₀W₀ starts from r²SCAN without rVV10, whose gap on this structure is 0.85 eV.", "On 144 k-points, with the screening and the empty bands cut off at 100 eV, G₀W₀'s gap is an unconverged 1.12 eV. Extrapolating the mesh, from 72 and 144 points, changes that by −0.01 eV. Extrapolating the basis, by runs with harder PAW files and cutoffs of up to 260 eV on a coarser mesh, and by a remainder that is fitted to higher cutoffs in small cells, changes it by +0.07 eV. An edge lies between the mesh's points, where the correction is interpolated. The numerical error is about ±0.06 eV, mostly from the basis.", "Spin–orbit coupling changes r²SCAN's gap by under 0.02 eV."]}, "run_times": {"this_property": ["G₀W₀@r²SCAN quasiparticle energies with their ground state, 5 runs (6 atoms): from 6 s (9 k-points, 299 bands, 100 eV screening cutoff) to 24 s (9 k-points, 1,140 bands, 260 eV screening cutoff) on 4 vCPUs (AMD EPYC), summing to 68 s.", "G₀W₀@r²SCAN quasiparticle energies with their ground state (6 atoms, 144 k-points, 299 bands, 100 eV screening cutoff): 10 s on 16 vCPUs (AMD EPYC).", "r²SCAN+rVV10 single point with band energies, 2 runs (6 atoms, 225 k-points): 6 s (bands at 2 k-points) and 7 s (bands at 24 k-points) on 4 vCPUs (AMD EPYC).", "r²SCAN single point, 2 runs (6 atoms): 5 s (98 k-points) and 9 s (432 k-points) on 4 vCPUs.", "r²SCAN single point with band energies, 3 runs (6 atoms, 225 k-points): from 5 s (bands at 21 k-points) to 13 s (bands at 179 k-points) on 4 vCPUs (AMD EPYC), summing to 26 s.", "r²SCAN+SOC single point with band energies (6 atoms, 225 k-points, with a search for the band edges over many further k-points): 10 s on 16 vCPUs (AMD EPYC).", "r²SCAN single point with band energies (6 atoms, 225 k-points, bands at 4 k-points): 6 s on 4 vCPUs (AMD EPYC).", "Together these used 14 vCPU-minutes."]}}